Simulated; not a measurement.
{"formula": "Cu2MgO4", "space_group": "I4_1/a", "property": "orbital make-up of the electronic states", "method": {"name": "r²SCAN, with Löwdin's projections of the states", "program": "our DFT code", "known_error": "In our tests on 61 crystals, our DFT code and VASP agreed within 0.05 eV on a centre and 1 point on a share nine times in ten, but another choice of orbitals often changes a share by 10 to 60% of itself, and typically moves a centre by 0.1 eV, or by 0.3 for an early metal's d and 0.7 for a metal's p."}, "notes": ["Our DFT code projects the states on free atoms' orbitals, made orthogonal by Löwdin's method, and our own script averages over energy, so counts and shares are approximate.", "A shell's centre is the mean energy of the middle 80% of its filled states, over all its element's atoms, and its marks are the means around their 10% and 90% points. Its count includes its share of the bonds, so a formally empty shell has one too.", "What a shell has below the lowest energy that is counted, as in the 2s bands of N, O and F, is left out, so its count can be short.", "Energies are from the valence-band top, and states are counted down to −12 eV. A shell may have gaps between its marks, so its centre is a mean and needn't be a level. Weight in a distant band can pull a mark far out, and the centre too.", "The shares of the highest filled and the lowest empty state are means over any states that are degenerate with them. Those within 0.3 eV can differ, since a flatter band nearby can outweigh that state.", "The rest of the states lies in shells that aren't named, such as most elements' outer s, or in no orbital, as between the atoms. Most metals' empty p shells aren't projected on, so their neighbours' counts and shares take in part of that weight.", "The remaining notes are on the crystal's structure and ground state.", "In our tests on oxides and fluorides of Cu or Ag that is beyond divalent, the gap in r²SCAN was typically 45 to 65% narrower than HSE06's, which may itself be too wide."], "values": {"filled_shells": {"Cu 3d": {"electrons_per_atom": 9.0, "centre_eV": -3.01, "lower_mark_eV": -5.4, "upper_mark_eV": -1.0}, "O 2p": {"electrons_per_atom": 5.0, "centre_eV": -2.77, "lower_mark_eV": -5.6, "upper_mark_eV": -0.5}}, "shares_within_0.3_eV_of_the_valence_band_top_percent": {"O 2p": 83, "Cu 3d": 16, "the rest": 2}, "shares_within_0.3_eV_of_the_conduction_band_bottom_percent": {"O 2p": 52, "Cu 3d": 42, "the rest": 6}, "shares_of_the_highest_filled_state_percent": {"O 2p": 87, "Cu 3d": 12, "the rest": 1}, "shares_of_the_lowest_empty_state_percent": {"O 2p": 49, "Cu 3d": 44, "the rest": 6}}, "structure": {"origin_choice": 2, "cell": {"a": 5.368, "c": 9.313}, "sites": [["Cu", "8c", 0, 0, 0], ["Mg", "4b", 0, 0.25, 0.625], ["O", "16f", 0.1569, 0.0468, 0.8272]], "relaxed_in": "r²SCAN", "starting_structure": "a calculated one from the Alexandria database"}, "ground_state": {"method": "r²SCAN", "program": "our DFT code", "energy_above_hull_meV_per_atom": 12, "magnetic_order": "none"}, "run_times": {"this_property": ["Our DFT code, r²SCAN single point with density of states (14 atoms, 7×7×7 k-mesh, 12×12×12 k-mesh for the density of states): 18 s on 16 vCPUs (AMD EPYC)."]}}